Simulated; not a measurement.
{"material": "amorphous Al₆₅Si₃₅ oxide", "family": "amorphous high-κ oxides", "design": {"base": "Al", "second": "Si", "second_percent": 35, "third": null, "third_percent": 0, "fourth": null, "fourth_percent": 0, "nitrogen": 0}, "nominal_atomic_percent": {"Al": 24.3, "O": 62.62, "Si": 13.08}, "method": "The learned potential PET-MAD-S 1.6 cooled 6 melts of about 99 atoms (starting temperature 3600 to 4100 K) at 80 to 91 K/ps, with its pressure corrected to DFT's, to 45% of their starting temperature, and then to 300 K in a few ps. r²SCAN+rVV10 then relaxed each glass's atoms and volume at 0 K. Springs kept the hot anions from pairing. So fast a quench leaves more disorder than a real glass has, and the composition may really crystallise or unmix. VASP then calculated the cells in r²SCAN+rVV10 at one k-point, without spin. A cell counts as relaxed if no force is over 0.15 eV/Å. A learned potential proposes how the ions follow a strain or a field, and directions in which it slides are pinned. That can leave one cell's modulus a fifth too high. The moduli are Voigt's averages, an upper bound. Neighbours are counted within 1.32 times the cation's usual distance to its three nearest anions, and their means are over the cations. The mean bond length averages each kind of bond's median. The formation energy is from the elements' crystals and molecules, whose runs had their own cutoff and k-meshes, with no correction. The electrons' responses are plain r²SCAN's. The spectrum is of independent electrons on a finer mesh, with the empty bands raised by HSE06's shift. Tauc's line is fitted where α is 30,000 to 200,000 per cm, and no gap is given where it ends well below the cells' lowest transitions. The index is at 633 nm, from ε∞ in a finite field, with that spectrum's dispersion.", "check_against_measurements": {"summary": "Against measurements on dense films and bulk glasses of oxides and oxynitrides, this method's mean error, and its root-mean-square error in a change, were: density 1% low and 5% (45 cases); Young's modulus 18% low and 21% (29 cases); index 1% high and 3% (34 cases); dielectric constant κ 3% low and 37% (76 cases); Tauc gap 13% low and 23% (31 cases, and 1 with no value). Over amorphous materials of all sorts, they were 1% high and 2% for 50 bond lengths, and 1% high and 13% for 53 coordination numbers. No formation energy or thermal conductivity was compared.", "properties": {"density": {"bar": "met", "least_change_taken_as_resolved": "12%"}, "Young's modulus": {"bar": "missed, with an error in a change of 21% (23% among films), against a bar of 11% and 64% for predicting no change", "least_change_taken_as_resolved": "26%"}, "refractive index": {"bar": "missed, with an error in a change of 4.1% among films, against a bar of 3.5% and 19% for predicting no change", "least_change_taken_as_resolved": "7%"}, "dielectric constant κ": {"bar": "missed, with an error in a change of 37% (45% among films), against a bar of 15% and 90% for predicting no change", "least_change_taken_as_resolved": "57%"}, "Tauc gap": {"bar": "missed, with an error in a change of 23%, against a bar of 9% and 39% for predicting no change", "least_change_taken_as_resolved": "26%"}, "mean bond length": {"bar": "missed, with an error in a change of 2.7% among films, against a bar of 2% and 22% for predicting no change", "least_change_taken_as_resolved": "4%"}, "mean coordination number": {"bar": "missed, with an error in a change of 13% (15% among films), against a bar of 10% and 69% for predicting no change", "least_change_taken_as_resolved": "17%"}}}, "density_g_per_cm3": {"mean": 2.869, "standard_error": 0.011, "cells": 6}, "youngs_modulus_gpa": {"mean": 116.43, "standard_error": 1.399, "cells": 6}, "refractive_index": {"mean": 1.612, "standard_error": 0.002, "cells": 4}, "static_dielectric_constant": {"mean": 6.867, "standard_error": 0.132, "cells": 4}, "tauc_gap_ev": {"mean": 5.981, "standard_error": 0.072, "cells": 4}, "mean_coordination": {"mean": 4.338, "standard_error": 0.012, "cells": 6}, "mean_bond_length_angstrom": {"mean": 1.753, "standard_error": 0.001, "cells": 6}, "formation_energy_ev_per_atom": {"mean": -3.091, "standard_error": 0.004, "cells": 6}, "reuss_lower_bound_on_youngs_modulus_gpa": 106.673, "neighbours": {"Al": {"O": {"number": 4.521, "median_distance_angstrom": 1.816}}, "O": {"Al": {"number": 1.75, "median_distance_angstrom": 1.816}, "Si": {"number": 0.839, "median_distance_angstrom": 1.622}}, "Si": {"O": {"number": 4.0, "median_distance_angstrom": 1.622}}}, "spectrum": {"note": "Near and below the gap it includes the defect states that so fast a quench leaves.", "photon_energy_ev": [5.0, 5.5, 6.0, 6.5, 7.0, 7.5, 8.0, 8.5, 9.0], "epsilon_2": [0.0, 0.002, 0.024, 0.062, 0.152, 0.296, 0.453, 0.648, 0.836]}, "notes_on_the_results": {"remarks": ["HSE06's highest filled and lowest empty levels at Γ, which may be a defect's, lie 5.67, 5.18, 5.79, 5.42 eV apart in the cells. It puts the six levels on each side of the gap 1.15 eV further apart, on average, than r²SCAN does.", "Tauc's line is fitted to the cells' mean r²SCAN spectrum of independent electrons, raised by that much, where α is 30,000 to 200,000 cm⁻¹. α first reaches 10,000 cm⁻¹ at 6.45 eV and 100,000 cm⁻¹ at 8.05 eV.", "The cells' own indices are 1.610, 1.613, 1.618, 1.606, and those cells' mean density is 2.869 g/cm³."]}, "run_times": ["melt and quench on the learned potential PET-MAD-S 1.6 (with VASP's single points, to correct its pressure), 6 runs (99 atoms): 2,760 to 6,524 s each on 4 vCPUs (AMD EPYC, Intel Xeon).", "r²SCAN+rVV10 relaxation in VASP, 6 runs (99 atoms): 201 to 383 s each on 16 vCPUs (AMD EPYC, Intel Xeon).", "r²SCAN response to a field in VASP, 4 runs (99 atoms): 445 to 1,262 s each on 16 vCPUs (AMD EPYC, Intel Xeon).", "r²SCAN+rVV10 force constants in VASP, 4 runs (99 atoms): 506 to 546 s each on 16 vCPUs (AMD EPYC).", "r²SCAN+rVV10 elastic constants in VASP, 6 runs (99 atoms): 587 to 885 s each on 16 vCPUs (AMD EPYC, Intel Xeon).", "HSE06 levels in VASP, 4 runs (99 atoms): 91 to 138 s each on 16 vCPUs (AMD EPYC, Intel Xeon).", "r²SCAN optical spectrum in VASP, 4 runs (99 atoms): 332 to 677 s each on 16 vCPUs (AMD EPYC)."]}